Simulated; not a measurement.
{"formula": "Al8SbAs7", "space_group": "F-43m", "property": "barrier to an ion's migration", "of": {"ion": "Al", "charge": 3, "mechanism": "interstitial", "path": "the easiest"}, "method": {"name": "HSE06 in a supercell, on paths from nudged elastic bands in the learned potential PET-MAD", "program": "The DFT code, with UPET 0.3.1 and ASE 3.30 for the paths", "known_error": "In our tests on 21 barriers of charged defects in insulators, nearly all of them vacancies, HSE06 missed the measured one by 0.16 eV on average and was too low in 17, where r²SCAN missed by 0.13 eV; none of those had a charge of over 2, for which supercells err more."}, "notes": ["The barrier is the least energy, above the lowest form of one isolated interstitial, at which the hops that were found join into an endless path. The energy to make the interstitial, its binding to other defects, and zero-point motion are left out.", "The supercell has 64 atoms and repeats every 11.5 Å, with the crystal's lattice held. The interstitial is made by adding Al³⁺, against a uniform background charge, so no polaron goes with it. A real interstitial may take a lower charge than that. The lattice is r²SCAN's, and HSE06's own could give another barrier. The potential has no notion of charge, so its own energies may be those of another charge.", "The potential's own values, the hops' lengths and the size corrections come from structures that the learned potential PET-MAD relaxed and DFT didn't. The potential was trained on r²SCAN, and has no notion of charge.", "Each energy has its own size correction, for the strain between the defect and its periodic copies, which the potential finds in a cell of 256 atoms.", "HSE06 samples the supercell's whole zone with one special k-point.", "The limiting hop is that of DFT's path, and needn't be the one that sets the potential's own barrier.", "Fixed settings of the search for hops, unless a run says otherwise: BFGS relaxes the defect's forms to 0.015 eV/Å or for 150 steps, whichever comes first. A band starts with 5 to 9 images between its ends, and has springs of 1 eV/Å² and the improved tangent. FIRE moves it to 0.3 eV/Å or for 25 steps, and then, with its top image climbing and looser limits for the others, to 0.04 eV/Å or for 80 steps. A band that passes a resting place is split there. A top image that hasn't settled is then moved on its own, by BFGS. A hop is given up if its ends relax to other places, if over 0.12 eV/Å is left on its top image, or if an atom jumps over 2.2 Å between images. In a larger cell BFGS relaxes each form and saddle to 0.01 eV/Å or for 110 steps, with a saddle kept from moving along its band. Any band still running 120 minutes into the search is stopped, and so is any relaxation at 180 minutes.", "Fixed settings of DFT's correction of a hop: it takes up to 10 quasi-Newton steps, which start from the potential's force constants and move no atom over 0.2 Å. They end once the next is predicted to change the energy by under 0.02 eV, or 0.06 after the last that is allowed, and that change is added. A saddle whose first forces reach 0.15 eV/Å (rms) is also tested by a step off it, if any step is left. HSE06 takes its own such steps after the semilocal functional's, from that one's geometry and force constants wherever it has settled the cell.", "The values leave out spin–orbit coupling.", "The remaining notes are on the crystal's structure and ground state.", "The gap in r²SCAN is typically 20 to 30% too narrow, by our tests.", "With spin–orbit coupling a gap in r²SCAN is usually too narrow, so it needn't be nearer the real one than the gap without."], "values": {"barrier_eV": 1.19, "path_crosses_the_crystal": "in all three directions", "hops_calculated_in_DFT": [{"between": "form A and form B", "length_Å": 2.44, "direction": "along ⟨111⟩", "saddle_above_the_lowest_form_eV": 1.01}, {"between": "form B and form C", "length_Å": 2.52, "direction": "along ⟨111⟩", "saddle_above_the_lowest_form_eV": 1.19}, {"between": "form B and form B", "atoms_move_by_Å": [2.53, 2.53], "saddle_above_the_lowest_form_eV": 1.44}, {"between": "form A and form D", "length_Å": 2.48, "direction": "along ⟨111⟩", "saddle_above_the_lowest_form_eV": 1.52}], "neighbours_of_the_moving_ion": {"at_the_limiting_saddle": "3 As at 2.42 to 2.45 Å and 3 Al at 2.65 to 2.70 Å", "nearest_other_atom_there": "Sb at 3.60 Å", "nearest_As_there_had_they_not_moved": "2.38 to 2.44 Å"}, "size_correction_in_the_barrier_eV": 0.01, "by_the_learned_potential_alone": {"barrier_eV": 1.11, "energies_along_the_limiting_hop_without_size_correction_eV": [0.14, 0.28, 0.75, 1.12, 0.95, 0.51, 0.29], "limiting_hop_bows_by_Å": 0.0}}, "structure": {"cell": {"a": 11.485}, "sites": [["Al", "16e", 0.13, 0.13, 0.13], ["Al", "16e", 0.6246, 0.6246, 0.6246], ["Sb", "4a", 0, 0, 0], ["As", "4b", 0.5, 0.5, 0.5], ["As", "24g", 0.5004, 0.25, 0.25]], "relaxed_in": "r²SCAN", "starting_structure": "an ordered model of a disordered alloy, made by putting other elements into a structure from the Materials Project or the Crystallography Open Database and relaxing it with the learned potential PET-OMat"}, "ground_state": {"method": "r²SCAN", "program": "dft", "energy_above_hull_meV_per_atom": 20, "magnetic_order": "none"}, "notes_on_the_results": {"notes": ["As the potential relaxes it, without DFT, the interstitial can rest in several forms. Form A is at (0.13, 0.13, 0.87), with 3 As at 2.49 Å and 1 Sb at 2.63 Å. Form B, which is 0.23 eV higher, is at (0.00, 0.00, 0.24), with 4 Al at 2.66 Å, 5 As at 2.86 to 3.00 Å and 1 Sb at 2.86 Å. Form C, which is 0.29 eV higher, is at (0.13, 0.13, 0.37), with 4 As at 2.50 Å and 6 Al at 2.94 to 2.99 Å. Form D, which is 0.52 eV higher, is at (0.25, 0.25, 0.75), with 4 Al at 2.64 Å and 6 As at 2.88 to 2.92 Å.", "For comparison, r²SCAN by the DFT code puts the limiting saddle 1.20 eV above the same form of the interstitial, with the same correction for the cell's size, where HSE06 has 1.19.", "On the interstitial as r²SCAN had relaxed it, HSE06 found forces of 0.05 eV/Å (rms), so small that the gain from relaxing was only estimated. On the saddle as r²SCAN had relaxed it, HSE06 found forces of 0.07 eV/Å (rms), and took 1 step, which moved atoms by up to 0.07 Å.", "In the supercell the potential has 1.07 eV for the saddle that limits its own easiest path, and on the same structures, with no atom moved, a second potential, PET-OMat, has 0.49 eV.", "The search follows a limited number of forms and hops, and can miss a lower path. Of 6 candidate hops, all were followed to a saddle."]}, "run_times": {"this_property": ["HSE06 single point, 7 runs: from 10 s (16 atoms, 16 k-points) to 65 s (65 atoms, 1 k-point, charged cell) on 16 vCPUs (AMD EPYC), summing to 5.7 min.", "The learned potential PET-MAD, relaxations and nudged elastic bands for an interstitial's hops (65 atoms, at least 6 paths, minima and saddles relaxed again with 257 atoms): 2.1 min on 16 vCPUs (AMD EPYC).", "The learned potential PET-MAD, finite-difference Hessian to precondition DFT's steps, 5 runs (65 atoms): 37 to 61 s each on 4 vCPUs, summing to 3.8 min.", "r²SCAN single point, 19 runs (65 atoms, 1 k-point, charged cell): 13 to 31 s each on 4 vCPUs (AMD EPYC), summing to 6.3 min.", "Together these used 2.8 vCPU-hours."]}}